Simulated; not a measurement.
{"guest": "Zn", "face": "NbSi₂(10-12)", "about": "Zn in place of Si, from the face inwards. That bears on whether it gathers at the face of a growing film of NbSi2, or is buried in it. The face was cut from the crystal with a = 4.81, c = 6.61 Å, with Si outermost.", "method": "Plane-wave PAW DFT in VASP 6.6.1, with its usual datasets at 450 eV. rev-vdW-DF2 made the structures, from the proposals of the learned potential PET-MAD. RPBE, BEEF-vdW and r²SCAN+rVV10 are single points on those, with all lengths scaled to each one's own lattice. The face is an ideal one, in a small cell with no other defect, and energies are electronic unless they say otherwise. The slab is Nb24Si52, 10.2 Å thick with its lowest 24 atoms held, in a cell of 1.02 nm² by 23.9 Å. Its k-mesh is 2×2 shifted for structures and 4×3 shifted for energies, which are extrapolated from a Gaussian smearing of 0.2 eV, and have a dipole correction. The slab's runs have no spin, and each state was tested for a magnet from one start in rev-vdW-DF2. As the clean slab relaxed, an atom moved by 0.39 Å from the ideal cut. Against rev-vdW-DF2's, lengths are +0.5% in RPBE, +0.0% in BEEF-vdW, -0.4% in r²SCAN+rVV10. The guest is counted from solid Zn, and the atom that it replaces from solid Si, which needn't be in equilibrium with this compound.", "search": "One Si atom was replaced in each of 4 of its planes. At each site, PET-MAD relaxed 32 starts up to 1.5 Å off the site, and DFT the lowest one or two that stayed within 2.4 Å of it and left the other atoms on theirs. Any structure in which whole planes of the film had slid was set aside, even if lower, since these values are for the unfaulted film. The guest may be lower between the atoms, on top of the face, or where a neighbour has filled the site, none of which is sought here, and nor is any barrier.", "known_errors": ["Our check against measurements, mostly quoted ones, had only lone atoms in pure metals, with no halogen and only two on a lattice site. It added the interstitials' zero-point energies. For the deepest H's energy against the enthalpy of solution in the bulk, in 14 cases (H), rev-vdW-DF2 was off by a mean 0.11 eV (24% of their mean size), and by 21% in the changes between them, which met our mark. The first figure is 42% in RPBE, 52% in BEEF-vdW and 23% in r²SCAN+rVV10. For the face's state against the deepest, beside the enthalpy of segregation, in 15 cases (C, S, Si and H), rev-vdW-DF2 was off by a mean 0.29 eV (23% of their mean size), and by 56% in the changes between them, which missed our mark. The first figure is 25% in RPBE, 25% in BEEF-vdW and 30% in r²SCAN+rVV10. Those on a lattice site were off by 0.70 eV (50%) and 0.75 eV (79%), against measurements that we had marked beforehand as weak.", "In random samples, the differences between a case's states and tops moved by a mean 0.01 eV (1% of their mean size) and at most 0.10 eV, in 174 cases, with two more k-points each way in rev-vdW-DF2. Lone atoms' formation energies then moved by a mean 0.01 eV (1% of their mean size) and at most 0.14 eV, in 171 cases. The Bader charges' grid wasn't tested.", "Our DFT code, a second code with its own datasets, differed on the energies between states and tops by a mean 0.02 eV (1% of their mean size) and at most 0.14 eV, in 122 cases, and in r²SCAN+rVV10 by a mean 0.02 eV (1% of their mean size) and at most 0.15 eV, in 122 cases. It didn't repeat the formation energies.", "On lattice sites, a larger slab moved those differences in rev-vdW-DF2 by a mean 0.11 eV (13% of their mean size) and at most 0.53 eV, in 18 cases, and the formation energies by a mean 0.09 eV (5% of their mean size) and at most 0.59 eV, in 20 cases.", "Between the atoms, a larger slab moved those differences in rev-vdW-DF2 by a mean 0.08 eV (4% of their mean size) and at most 0.37 eV, in 9 cases, and the formation energies by a mean 0.05 eV (4% of their mean size) and at most 0.20 eV, in 9 cases.", "With three times the starts, on the same potential, 1 of 119 states and 1 of 15 tops were new or over 0.05 eV lower."], "sites": [{"site_under_the_outermost_atoms_Å": 0.0, "the_guest_lies": "in the site", "formation_energy_eV": {"rev-vdW-DF2": 1.04, "RPBE": 1.03, "BEEF-vdW": 0.97, "r²SCAN+rVV10": 1.27, "range": "0.30 eV, 28% of their mean size", "signs": "agree"}, "energy_over_that_at_4.1_Å_eV": {"rev-vdW-DF2": -0.09, "RPBE": -0.13, "BEEF-vdW": -0.23, "r²SCAN+rVV10": 0.12, "range": "0.35 eV, 246% of their mean size", "signs": "differ"}, "in_rev-vdW-DF2": {"move_off_the_site_Å": 0.28, "height_over_the_clean_face's_outermost_atoms_Å": 0.23, "nearest_neighbours_Å": {"Si": [2.68, 2.71, 3.26], "Nb": [2.72, 2.75, 2.92]}, "bader_charge_e": -0.1, "largest_move_of_a_film_atom_Å": 0.08, "it_and_its_neighbours_Å": "Zn 0.00 0.00 0.23; Si -0.13 2.13 -1.39; Si -1.33 -0.97 -1.92; Nb 1.10 -2.04 -1.18; Nb 2.36 1.02 -0.75; Nb -2.55 1.00 -0.77; Si 1.07 0.22 -2.84"}}, {"site_under_the_outermost_atoms_Å": 0.4, "the_guest_lies": "in the site", "formation_energy_eV": {"rev-vdW-DF2": 0.69, "RPBE": 0.66, "BEEF-vdW": 0.62, "r²SCAN+rVV10": 0.84, "range": "0.22 eV, 31% of their mean size", "signs": "agree"}, "energy_over_that_at_4.1_Å_eV": {"rev-vdW-DF2": -0.44, "RPBE": -0.5, "BEEF-vdW": -0.58, "r²SCAN+rVV10": -0.31, "range": "0.27 eV, 59% of their mean size", "signs": "agree"}, "in_rev-vdW-DF2": {"move_off_the_site_Å": 0.26, "height_over_the_clean_face's_outermost_atoms_Å": -0.17, "nearest_neighbours_Å": {"Si": [2.64, 2.67], "Nb": [2.77, 2.78, 2.93]}, "bader_charge_e": -0.09, "largest_move_of_a_film_atom_Å": 0.07, "it_and_its_neighbours_Å": "Zn 0.00 0.00 -0.17; Si 1.25 -0.96 -2.29; Si 0.09 2.01 -1.93; Nb -1.18 -2.07 -1.59; Nb -2.36 1.03 -1.21; Nb 2.54 1.01 -1.22"}}, {"site_under_the_outermost_atoms_Å": 1.9, "the_guest_lies": "in the site", "formation_energy_eV": {"rev-vdW-DF2": 1.35, "RPBE": 1.4, "BEEF-vdW": 1.43, "r²SCAN+rVV10": 1.38, "range": "0.08 eV, 6% of their mean size", "signs": "agree"}, "energy_over_that_at_4.1_Å_eV": {"rev-vdW-DF2": 0.22, "RPBE": 0.24, "BEEF-vdW": 0.23, "r²SCAN+rVV10": 0.24, "range": "0.02 eV, 9% of their mean size", "signs": "agree"}, "in_rev-vdW-DF2": {"move_off_the_site_Å": 0.13, "height_over_the_clean_face's_outermost_atoms_Å": -2.0, "nearest_neighbours_Å": {"Si": [2.52, 2.54, 2.56, 2.74, 2.75], "Nb": [2.64, 2.68, 2.79, 2.81, 2.83]}, "bader_charge_e": -0.18, "largest_move_of_a_film_atom_Å": 0.11, "it_and_its_neighbours_Å": "Zn 0.00 0.00 -2.00; Si 1.17 0.98 0.00; Si 0.06 -2.03 -0.47; Si -1.13 -1.93 -3.24; Nb -1.21 1.93 -0.67; Nb 1.25 -0.87 -4.20; Si -2.35 1.12 -2.85; Si 2.36 1.11 -2.87; Nb -2.43 -1.09 -1.16; Nb 2.46 -1.07 -1.16; Nb 0.02 2.23 -3.74"}}, {"site_under_the_outermost_atoms_Å": 4.1, "the_guest_lies": "in the site", "formation_energy_eV": {"rev-vdW-DF2": 1.13, "RPBE": 1.16, "BEEF-vdW": 1.2, "r²SCAN+rVV10": 1.15, "range": "0.07 eV, 6% of their mean size", "signs": "agree"}, "in_rev-vdW-DF2": {"move_off_the_site_Å": 0.07, "height_over_the_clean_face's_outermost_atoms_Å": -4.08, "nearest_neighbours_Å": {"Si": [2.55, 2.6, 2.69, 2.7, 2.76], "Nb": [2.68, 2.7, 2.8, 2.82, 2.85]}, "bader_charge_e": -0.12, "largest_move_of_a_film_atom_Å": 0.14, "it_and_its_neighbours_Å": "Zn 0.00 0.00 -4.08; Si 0.06 2.41 -3.25; Si 1.19 -1.85 -5.46; Nb -0.03 0.27 -1.42; Si 2.32 1.03 -4.96; Si -0.06 -2.15 -2.45; Nb -1.22 -0.86 -6.34; Si -2.41 1.02 -4.95; Nb 2.43 -1.13 -3.27; Nb 0.00 2.18 -5.87; Nb -2.48 -1.13 -3.24"}}], "run_times": ["rev-vdW-DF2 single points on a crystal at several volumes in VASP, 3 runs (2 to 9 atoms): 395 to 774 s each on 16 vCPUs (AMD EPYC).", "RPBE single points on a crystal at several volumes in VASP, 3 runs (2 to 9 atoms): 23 to 153 s each on 16 vCPUs (AMD EPYC).", "BEEF-vdW single points on a crystal at several volumes in VASP, 3 runs (2 to 9 atoms): 263 to 795 s each on 16 vCPUs (AMD EPYC, Intel Xeon).", "r²SCAN+rVV10 single points on a crystal at several volumes in VASP, 3 runs (2 to 9 atoms): 166 to 637 s each on 16 vCPUs (AMD EPYC).", "a search with the learned potential PET-MAD, 5 runs (76 atoms): 39 to 112 s each on 16 vCPUs (AMD EPYC).", "rev-vdW-DF2 relaxation of a slab in VASP, with the learned potential PET-MAD choosing the steps, 6 runs (76 atoms): 735 to 1,164 s each on 16 vCPUs (AMD EPYC).", "rev-vdW-DF2 single point on a slab in VASP, with Bader's charges by critic2, 5 runs (76 atoms): 550 to 1,157 s each on 16 vCPUs (AMD EPYC).", "RPBE, BEEF-vdW and r²SCAN+rVV10 single points on a slab in VASP, 5 runs (76 atoms): 3,905 to 5,736 s each on 16 vCPUs (AMD EPYC, Intel Xeon).", "rev-vdW-DF2 test for spin in VASP, 5 runs (76 atoms): 734 to 1,482 s each on 16 vCPUs (AMD EPYC, Intel Xeon)."]}